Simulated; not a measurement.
{"formula": "Tl4CoBr6", "space_group": "Cc", "property": "Bader charges", "method": {"name": "r²SCAN+U+rVV10 (U = 2.3 eV on Co), with Bader's analysis of the density", "program": "our DFT code", "known_error": "In our tests on over 100 crystals, our DFT code's and VASP's mean charges of an element differed by 0.01 e in the median, and by about 0.3 e at most, in perchlorates, where our DFT code's match a calculation with all the electrons."}, "notes": ["Sites are numbered by element in the order of the structure's list, and are given only where an element's atoms differ by 0.05 e or more.", "A Bader charge is not an oxidation state: in a salt it's usually smaller, and in an alloy it also counts how the atoms share the space.", "Our own script averages the atoms' charges, and gives any maximum of the density on a bond between two like atoms of a non-metal or metalloid to those atoms.", "The values leave out spin–orbit coupling.", "The remaining notes are on the crystal's structure and ground state.", "In our tests on five chlorides and bromides, the gap in r²SCAN with a U was up to 1.5 eV too narrow.", "r²SCAN+U+rVV10 can choose the wrong magnetic order, or give one to a crystal that really has none."], "caution": "The crystal's structure or ground state is in some doubt; see the notes after the results.", "structure": {"cell": {"a": 13.863, "b": 6.836, "c": 15.891, "beta": 100.28}, "sites": [["Tl", "4a", 0, 0.2072, 0], ["Tl", "4a", 0.1751, 0.2742, 0.3723], ["Tl", "4a", 0.3518, 0.1872, 0.7596], ["Tl", "4a", 0.3329, 0.1915, 0.0769], ["Co", "4a", 0.0594, 0.2162, 0.7567], ["Br", "4a", 0.0451, 0.5255, 0.6869], ["Br", "4a", 0.1316, -0.0026, 0.669], ["Br", "4a", 0.1826, 0.2358, 0.8871], ["Br", "4a", 0.2998, 0.346, 0.5579], ["Br", "4a", 0.3963, 0.3429, 0.2874], ["Br", "4a", 0.4833, 0.204, 0.9495]], "relaxed_in": "r²SCAN+U+rVV10 (U = 2.3 eV on Co)", "starting_structure": "a calculated one from the Alexandria database"}, "values": {"mean_charges_e": {"Tl": 0.69, "Co": 1.06, "Br": -0.63}, "charges_of_unlike_sites_e": {"Br1": -0.6, "Br2": -0.62, "Br3": -0.63, "Br4": -0.66, "Br5": -0.63, "Br6": -0.66}, "mean_basin_volumes_Å3": {"Tl": 32.5, "Co": 13.7, "Br": 37.8}}, "ground_state": {"method": "r²SCAN+U+rVV10", "program": "our DFT code", "energy_above_hull_meV_per_atom": 47, "magnetic_order": "ferromagnetic", "kind_of_order_is_decided_in_this_method": false}, "notes_on_the_results": {"notes": ["The remaining notes are on the crystal's structure and ground state.", "The crystal's relaxation moved far from the starting structure.", "The magnetic order is undecided, since the lowest states are too close to rank with confidence.", "The gap depends on the order: in r²SCAN+U+rVV10 and on the same k-points, another state, with opposed spins and no net moment, has a gap that is 0.07 eV wider."]}, "run_times": {"this_property": ["Our DFT code, r²SCAN+U+rVV10 single point with Bader charges (22 atoms, 72 k-points, spin-polarised): 3.2 min on 16 vCPUs (Intel Xeon)."]}}